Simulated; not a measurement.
{"formula": "MnGeO3", "space_group": "Pbca", "property": "sound speeds, the Debye temperature, and rough estimates of the thermal conductivity", "method": {"name": "Christoffel's equation for sound, starting from the crystal as relaxed in BLYP", "program": "dft", "run_in": "BLYP", "by_quantity": ["Debye temperature, longitudinal speed of sound, transverse speed of sound: BLYP, from the elastic constants"], "in_general": "The elastic constants, from strained cells in the ground state's own method, give the speeds and the Debye temperature. Cahill's model gives the conductivity of a glass, and Slack's formula a rough one for the crystal, with no scattering calculated and the anharmonicity guessed from Poisson's ratio. In our test on 51 measured crystals, with r²SCAN's elastic constants, Slack's was typically off by a factor of 2.6, either way. The ground state's own program gives the stresses. Our own scripts fit the elastic constants to them, and apply the published formulas."}, "structure": {"cell": {"a": 5.606, "b": 19.705, "c": 9.592}, "sites": [["Mn", "8c", 0.1184, 0.1237, 0.1438], ["Mn", "8c", 0.1255, 0.1238, 0.5004], ["Ge", "8c", 0.0703, 0.7276, 0.6604], ["Ge", "8c", 0.2074, 0.0267, 0.8352], ["O", "8c", 0.0576, 0.682, 0.1626], ["O", "8c", 0.0731, 0.6868, 0.4964], ["O", "8c", 0.1019, 0.553, 0.6905], ["O", "8c", 0.1867, 0.57, 0.9838], ["O", "8c", 0.1441, 0.1938, 0.7187], ["O", "8c", 0.2075, 0.5643, 0.3388]], "relaxed_in": "BLYP", "starting_structure": "a calculated one from the Materials Project"}, "values": {"longitudinal_sound_speed_of_a_polycrystal_in_km/s": 4.42, "shear_sound_speed_of_a_polycrystal_in_km/s": 2.64, "Debye_mean_of_the_sound_speeds_in_km/s": 2.91, "highest_sound_speed_in_any_direction_in_km/s": 4.91, "lowest_sound_speed_in_any_direction_in_km/s": 2.41, "acoustic_impedance_of_a_polycrystal_in_MRayl": 19.5, "Debye_temperature_from_the_elastic_constants_in_K": 366, "least_lattice_thermal_conductivity_at_300_K_by_Cahill's_model_in_W/(m_K)": 0.88, "lattice_thermal_conductivity_at_300_K_by_Slack's_formula_in_W/(m_K)": 1.2}, "notes_on_the_results": {"notes": ["Sound, from the elastic constants by the DFT code's BLYP: in a polycrystal 4.42 km/s lengthwise and 2.64 in shear, from a bulk modulus of 45.3 GPa, a shear modulus of 30.7 GPa and a density of 4.40 g/cm³. Its acoustic impedance is 19.5 MRayl.", "The three waves' speeds in km/s are 4.72, 2.66 and 2.52 along a; 4.91, 2.69 and 2.52 along b; 3.82, 2.69 and 2.66 along c. Over all directions they range from 2.41 to 4.91.", "Debye temperature: 366 K, from a mean speed of 2.91 km/s, which is over the single crystal's directions and weights the slowest waves most.", "Cahill's model gives 0.88 W/(m K) at 300 K for the conductivity that its lattice would have as a glass, which is roughly the least that it could have.", "Slack's formula gives 1.2 W/(m K) at 300 K, for 80 atoms in the primitive cell and a Grüneisen parameter of 1.38, which is only guessed from Poisson's ratio, 0.22. No scattering of phonons was calculated."]}, "run_times": {"this_calculation": ["BLYP relaxation in a fixed cell for the elastic constants, 6 runs (80 atoms, 120 k-points, spin-polarised): from 29 min to 73 min (both of those: 7 steps) on 32 vCPUs, summing to 5.0 h.", "BLYP relaxation in a fixed cell for the elastic constants (80 atoms, 120 k-points, spin-polarised, 2 steps): 54 min on 16 vCPUs (Intel Xeon).", "BLYP single point for the elastic constants (80 atoms, 120 k-points, spin-polarised): 17 min on 16 vCPUs (Intel Xeon).", "Together these used 179 vCPU-hours."]}}